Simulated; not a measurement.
{"material": "amorphous Fe₇₄P₂₁Ga₅", "nominal_atomic_percent": {"Fe": 74.0, "Ga": 5.0, "P": 21.0}, "how_its_cells_were_made": "The learned potential PET-OMat-S 1.0 cooled 4 melts of about 100 atoms (starting temperature 1500 to 1600 K) at 16 to 18 K/ps, with its pressure corrected to DFT's, to 45% of their starting temperature, and then to 300 K in a few ps. VASP, in r²SCAN at one k-point, with collinear spin from a ferromagnetic start, then relaxed each glass's atoms and volume at 0 K. So fast a quench leaves more disorder than a real glass has, and the composition may really crystallise or unmix.", "cell": "Number 1 of 4. One cell's values scatter about the glass's.", "atoms_in_the_cell": {"Fe": 74, "Ga": 5, "P": 21}, "structure": {"method": "A learned potential's quench, relaxed in r²SCAN by VASP.", "cubic_cell_side_angstrom": 10.634, "positions_angstrom": {"Fe": [[5.44, 0.9, 6.98], [2.21, 7.96, 3.94], [10.28, 9.32, 3.56], [0.21, 1.0, 3.76], [5.64, 5.85, 0.6], [8.27, 5.97, 5.5], [1.98, 2.48, 9.06], [3.85, 9.07, 9.63], [8.02, 9.33, 2.48], [0.07, 4.72, 6.09], [3.29, 4.65, 8.16], [9.13, 2.89, 5.15], [2.0, 0.19, 10.25], [3.2, 0.14, 7.85], [1.48, 9.8, 1.81], [9.93, 6.37, 7.76], [10.02, 8.12, 1.18], [7.82, 4.45, 3.54], [9.51, 0.48, 6.17], [5.35, 1.5, 4.42], [8.51, 8.94, 5.23], [6.23, 9.44, 4.52], [2.74, 1.48, 2.93], [2.24, 3.54, 6.24], [5.89, 5.95, 4.45], [4.89, 1.97, 1.92], [5.83, 3.37, 8.31], [1.43, 4.44, 10.46], [4.92, 3.38, 5.99], [7.33, 9.53, 7.34], [8.02, 4.64, 0.97], [10.47, 1.6, 9.97], [8.39, 4.44, 7.42], [7.62, 7.46, 0.68], [1.66, 5.56, 4.15], [8.33, 0.8, 3.55], [2.51, 3.97, 1.94], [8.82, 0.31, 8.78], [4.58, 1.38, 9.71], [6.42, 9.83, 9.71], [6.02, 7.52, 8.9], [4.29, 10.46, 0.94], [9.95, 8.83, 7.37], [0.88, 2.19, 1.47], [5.85, 8.09, 2.53], [3.59, 3.66, 4.05], [7.49, 5.51, 9.38], [10.57, 9.5, 9.87], [10.17, 2.64, 7.7], [10.62, 4.97, 1.98], [10.31, 7.29, 5.25], [3.45, 6.49, 10.33], [9.95, 0.28, 1.45], [5.5, 4.19, 2.51], [1.37, 6.58, 9.12], [1.66, 6.62, 1.4], [5.76, 7.76, 6.2], [6.28, 3.2, 0.08], [3.43, 9.19, 5.91], [0.93, 9.65, 5.9], [8.59, 8.09, 9.21], [3.97, 3.95, 10.55], [7.21, 0.86, 0.73], [5.98, 5.49, 7.01], [3.83, 7.12, 7.85], [7.67, 2.07, 7.1], [9.41, 2.84, 2.64], [3.51, 8.23, 1.69], [1.0, 3.28, 3.87], [8.37, 3.03, 9.44], [4.07, 10.04, 3.39], [8.66, 7.03, 3.23], [3.06, 1.28, 5.41], [1.83, 8.83, 8.24]], "Ga": [[9.78, 6.1, 10.34], [0.69, 0.39, 7.99], [3.77, 5.93, 2.6], [1.71, 7.09, 6.48], [3.71, 5.59, 5.77]], "P": [[0.99, 4.5, 8.14], [7.01, 3.94, 5.54], [8.47, 9.62, 0.21], [0.29, 7.18, 3.03], [4.48, 7.85, 4.28], [5.16, 5.4, 9.13], [7.76, 7.09, 7.35], [9.9, 3.47, 0.46], [7.16, 2.67, 2.22], [1.84, 8.39, 10.55], [9.87, 4.96, 4.08], [5.39, 8.2, 0.35], [4.98, 9.31, 7.71], [6.87, 6.06, 2.39], [7.3, 0.45, 5.58], [6.08, 10.59, 2.55], [1.97, 10.21, 4.05], [0.61, 2.02, 5.77], [2.99, 2.01, 0.63], [3.73, 2.34, 7.61], [6.77, 1.4, 9.11]]}}, "density": {"method": "The volume that VASP's r²SCAN gave after the learned potential's quench.", "known_error": "Against 31 measured amorphous metals it was 3% high on average, and its root-mean-square error in a change was 9%.", "g_per_cm3": 7.09}}